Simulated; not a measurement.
{"formula": "PbAc2I2", "space_group": "R-3m", "property": "effective masses", "method": {"name": "r²SCAN+rVV10 without spin–orbit coupling or phonons, as the bare bands' conductivity masses, averaged over each edge's carriers at 300 K", "program": "The DFT code and BoltzTraP2 26.3.1"}, "notes": ["A carrier's mass is the harmonic mean over directions.", "The distance to the next band is the least at one k-point, among the states within 0.1 eV of the edge.", "Spin–orbit coupling on its heavy atoms can change the masses markedly.", "Spin–orbit coupling splits a degenerate valence top, and can make the holes' density-of-states mass lighter.", "Coordinates of k are in the reciprocal axes of the conventional cell.", "The remaining notes are on the crystal's structure and ground state.", "The ground state's two gaps alone don't show whether spin–orbit coupling has inverted the bands.", "Without spin–orbit coupling, the gap in r²SCAN+rVV10 of a compound of Pb, Bi or Po can be far wider than the real one, as it is in PbTe and Bi₂Te₃.", "With spin–orbit coupling a gap in r²SCAN+rVV10 is usually too narrow, unless the bands are inverted, so it needn't be nearer the real one than the gap without."], "caution": "Some of these results are doubtful; see the notes after them.", "structure": {"cell": {"a": 4.834, "c": 32.861}, "sites": [["Pb", "3a", 0, 0, 0], ["Ac", "6c", 0, 0, 0.3895], ["I", "6c", 0, 0, 0.2161]], "relaxed_in": "r²SCAN+rVV10", "starting_structure": "a calculated one from the Open Quantum Materials Database"}, "values": {"electron_mass_mₑ": 0.41, "electron_masses_by_direction_mₑ": {"in the ab plane": 0.28, "along c": 4.0}, "electron_density_of_states_mass_mₑ": 1.6, "effective_density_of_conduction_states_at_300_K_per_cm3": 5.1e+19, "conduction_bottom_at": "zone-boundary point k = (0, 0.5, 1)", "distance_to_the_next_conduction_band_eV": 1.43, "hole_mass_mₑ": 1.6, "hole_masses_by_direction_mₑ": {"in the ab plane": 1.1, "along c": 12}, "hole_density_of_states_mass_mₑ": 3.5, "effective_density_of_valence_states_at_300_K_per_cm3": 1.6e+20, "valence_top_at": "Γ", "distance_to_the_next_valence_band_eV": 0.0}, "ground_state": {"method": "r²SCAN+rVV10", "program": "dft", "energy_above_hull_meV_per_atom": 0, "magnetic_order": "none"}, "notes_on_the_results": {"notes": ["Two bands meet at the valence top, to within 5 meV.", "Spin–orbit coupling may invert these bands, which would make these masses false."], "on_the_method": {"known_error": "Spin–orbit coupling takes much of this crystal's gap, so these masses can be far off, which our tests don't cover."}}, "run_times": {"this_property": ["r²SCAN+rVV10 single point with band energies (5 atoms, 121 k-points, bands at 42 k-points): 32 s on 4 vCPUs (Intel Xeon).", "r²SCAN+rVV10 single point with band energies, 5 runs (5 atoms, 121 k-points): from 17 s (bands at 252 k-points) to 20 s (bands at 320 k-points) on 16 vCPUs (AMD EPYC), summing to 94 s.", "BoltzTraP2, band interpolation and Boltzmann transport (5 atoms, 3 bands, 715 irreducible k-points): 27 s on 4 vCPUs (AMD EPYC).", "Together these used 29 vCPU-minutes."]}}